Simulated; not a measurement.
{"material": "amorphous Si oxynitride with 78% N", "nominal_atomic_percent": {"N": 46.02, "O": 12.98, "Si": 41.0}, "how_its_cells_were_made": "The learned potential PET-MAD-S 1.6 cooled 6 melts of about 100 atoms (starting temperature 3500 to 4300 K) at 78 to 95 K/ps, with its pressure corrected to DFT's, to 45% of their starting temperature, and then to 300 K in a few ps. VASP, in r²SCAN+rVV10 without spin, then relaxed each glass's atoms and volume at 0 K. Springs kept the hot anions from pairing. So fast a quench leaves more disorder than a real glass has, and the composition may really crystallise or unmix.", "cell": "Number 5 of 6. One cell's values scatter about the glass's.", "atoms_in_the_cell": {"N": 46, "O": 13, "Si": 41}, "structure": {"method": "A learned potential's quench, last relaxed in r²SCAN+rVV10 by our DFT code.", "cubic_cell_side_angstrom": 10.404, "positions_angstrom": {"N": [[1.85, 1.34, 4.25], [4.31, 2.91, 0.21], [5.41, 0.27, 10.16], [9.18, 8.34, 2.02], [7.05, 7.74, 3.5], [3.45, 4.05, 2.57], [7.5, 8.99, 8.86], [1.49, 5.75, 5.5], [7.06, 1.06, 6.2], [9.87, 8.0, 8.01], [7.95, 5.55, 2.38], [8.14, 8.78, 6.02], [3.19, 8.04, 6.41], [9.21, 3.82, 10.04], [2.04, 8.67, 8.89], [9.77, 4.57, 5.5], [0.54, 6.97, 10.03], [5.48, 7.23, 7.81], [10.33, 9.87, 10.29], [9.29, 0.34, 7.7], [7.28, 5.86, 5.76], [3.15, 7.0, 3.67], [1.41, 2.99, 6.51], [6.17, 3.64, 5.99], [9.64, 1.65, 5.18], [0.28, 4.98, 8.24], [8.4, 3.31, 7.3], [4.38, 8.96, 1.86], [8.07, 6.07, 8.82], [1.63, 9.36, 2.31], [4.31, 9.78, 7.82], [6.87, 3.55, 9.84], [4.14, 5.61, 6.15], [5.46, 5.43, 3.92], [5.62, 9.04, 5.42], [1.61, 3.78, 0.33], [2.03, 0.28, 6.7], [10.17, 0.56, 2.53], [2.84, 1.43, 9.02], [5.25, 2.08, 8.08], [5.12, 6.24, 1.75], [0.84, 3.64, 3.53], [2.2, 1.79, 1.62], [0.41, 2.08, 8.87], [7.76, 10.32, 3.8], [8.22, 1.1, 10.09]], "O": [[6.11, 3.57, 2.21], [5.99, 7.66, 10.33], [4.91, 1.31, 2.3], [8.37, 2.7, 1.87], [4.35, 1.47, 5.57], [9.31, 7.02, 4.41], [6.89, 9.78, 1.37], [3.21, 7.14, 0.38], [5.0, 4.76, 8.64], [0.26, 5.99, 2.77], [2.85, 6.06, 8.47], [7.93, 3.5, 4.21], [3.32, 9.72, 4.25]], "Si": [[9.81, 6.43, 8.76], [4.69, 2.95, 1.89], [0.02, 9.47, 1.61], [5.19, 10.38, 1.42], [7.85, 7.34, 5.12], [2.67, 2.37, 0.04], [4.89, 8.54, 6.77], [4.69, 7.55, 0.86], [2.93, 6.66, 5.43], [8.62, 1.66, 6.7], [0.79, 2.51, 4.91], [3.01, 0.59, 5.23], [2.7, 9.29, 7.47], [1.69, 1.69, 7.7], [7.72, 9.04, 2.66], [8.07, 4.26, 8.79], [3.08, 8.66, 3.04], [1.86, 3.48, 2.12], [5.31, 3.31, 9.28], [0.38, 3.72, 9.53], [8.69, 9.13, 7.55], [4.33, 5.94, 7.8], [1.53, 0.68, 2.72], [8.1, 2.71, 0.27], [8.02, 4.22, 5.74], [9.74, 0.81, 9.3], [4.46, 0.74, 8.76], [6.78, 7.38, 8.92], [5.66, 5.14, 5.53], [7.62, 3.88, 2.71], [5.66, 2.1, 6.4], [0.69, 4.62, 6.62], [9.12, 0.89, 3.79], [0.4, 5.2, 4.23], [4.07, 5.63, 2.97], [7.07, 10.21, 10.01], [6.44, 6.28, 2.83], [6.98, 9.95, 5.39], [0.42, 8.57, 9.32], [9.22, 6.74, 2.78], [2.21, 7.07, 9.54]]}}, "density": {"method": "The volume that VASP's r²SCAN+rVV10 gave after the learned potential's quench.", "known_error": "It was 4% from the measured density (root mean square) in 45 oxide glasses and dense films.", "g_per_cm3": 2.95}, "thermal_conductivity": {"method": "Calculated by the harmonic theory of Allen and Feldman, in r²SCAN+rVV10 without spin, by our plane-wave PAW DFT code. That relaxed the cell's atoms again at its volume, to 0.003 eV/Å, and found its force constants by perturbation theory, at 500 eV and Γ. They were interpolated to 4×4×4 wavevectors, with the long-ranged forces of the Born charges. A mode's diffusivity sums its couplings to the others by the heat flux, and we gave that sum's delta function a Gaussian's standard deviation of 1.8 meV, which is four spacings of the lower half of the modes. The modes have Bose–Einstein statistics, and the structure is frozen at every temperature. Anharmonicity, the long free paths of sound waves, any electrons' heat and a film's interfaces are left out.", "known_error": "It usually reads low, and it failed its check on films. For about 55 bulk oxide glasses at room temperature, it gave a median 0.8 of the measured value, and 0.65 to 1.1 for eight in ten. About a quarter of those were measured as diffusivities, which we multiplied by our own heat capacities. For 19 oxide and nitride films the median was 0.8 too, but that range was 0.5 to 1.6, and it predicted the changes between one laboratory's films no better than assuming none. In–Zn and In–Ga–Zn oxides read 0.45 to 0.75, and no oxide of Hf or Zr could be checked. Other temperatures are nearly unchecked, and the cold values can be much lower still, as Si₃N₄'s was at 100 K.", "cautions": ["Some of these results are doubtful; see the notes after them."], "at_300_k_w_per_m_k": 1.4, "along_x_y_and_z_at_300_k_w_per_m_k": [1.38, 1.46, 1.34], "by_temperature_w_per_m_k": {"100 K": 0.496, "150 K": 0.815, "200 K": 1.06, "250 K": 1.25, "300 K": 1.4, "400 K": 1.59, "500 K": 1.71, "600 K": 1.78}, "notes_on_the_results": {"cautions": ["In this cell, halving or doubling the Gaussian changes the value at 100 K by 16%."]}}, "dielectric_response": {"method": "Perturbation theory in r²SCAN+rVV10 by our DFT code, on a shifted 2×2×2 mesh, with the ions' part from the harmonic modes at Γ. One soft mode can dominate that part in a cell.", "known_error": "These weren't themselves checked against measurements. In 356 oxide cells both constants were a median 2% above those of a method in VASP, whose static constant erred by about 25% against measured oxides. That one was 1.6 to 1.8 times too high for five of nine films with much La or Zr, and only 0.4 to 0.6 of the four highest measured constants, those of Nb₂O₅, SrTa₂O₆, LaLuO₃ and a bismuth borate.", "electronic_dielectric_constant": 3.71, "static_dielectric_constant": 7.74, "mean_born_charges_e": {"N": -2.36, "O": -2.01, "Si": 3.29}}, "run_times": ["r²SCAN+rVV10 relaxation, perturbation theory with a field and Allen–Feldman sums in our DFT code (100 atoms): 336 s on 16 vCPUs (AMD EPYC)."]}